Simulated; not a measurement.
{"material": "amorphous SiO₂/largely crystalline HfO₂ with an oxide layer of 75% Ge and 25% Nb", "family": "dipole layers between amorphous silica and largely crystalline hafnia", "design": {"dopant": "Nb", "codopant": "Ge", "share": 75}, "added_cations_1e14_per_cm2": {"Ge": 5.44, "Nb": 1.81}, "method": "Learned potentials made this structure. NEP89 quenched the two films, and PET-MAD relaxed them, and then, with every mass set to 25 u, melted the middle of the stack at 5000 K, held it at 3200 K for 4.5 ps, cooled it to 1400 K in 9 ps and then to 100 K, and relaxed it. r²SCAN at 500 eV (PAW, Γ point, dipole correction) then relaxed it for up to 12 steps, towards 0.12 eV/Å. Atoms tagged 0 stayed where the potentials put them, and those tagged 2 moved as one body. The undoped stacks' and crystalline oxides' values were calculated beforehand in the DFT code, with the same PAW files. A threshold shift is the vacuum step of a blank, which is the same stack with a layer of HfO₂, less this stack's.", "check_against_measurements": "This method missed its check: for six elements, differences between mean shifts were 0.32 V off, where 0.25 was allowed and predicting no change gives 0.44. That supports a large change's direction, and not its size. The other quantities are unchecked. No measured shift was compared for Ge. No measured shift was compared for Nb.", "limits": "There is no silicon channel, gate metal or fixed charge, and the layer was put at the interface by hand. The potentials have no explicit long-range electrostatics. PET-MAD's energies favour large dipoles more than r²SCAN's do, so it probably exaggerates differences between layers. The slab's free faces can set its gap. The melt's height is fixed by an assumed volume for each oxide, which the added thickness mostly repeats.", "note": "This is one small glass. Its step scatters from glass to glass by 0.6 to 1.2 V, depending on the layer, so only the mean of many is a prediction. A state's shares are as the DFT code divides it among the atoms, and another division would give other shares.", "zero_of_the_shifts": "The blank only adds HfO₂ to HfO₂, which should shift nothing, yet its vacuum step lies 0.26 ± 0.05 V from that of the stack with no layer, for an unknown cause. So the zero of these shifts is unsure by about that much, and those from the blank were mostly more negative than the measured ones. This layer's mean shift is negative from the blank and positive from the stack with no layer, so the calculation doesn't show which way it moves a threshold.", "threshold_shift_of_all_cells_V": {"mean": -0.084, "standard_error": 0.078, "cells": 128, "mean_from_the_stack_with_no_layer": 0.18}, "r2SCAN": {"vacuum_step_hafnia_less_silica_eV": -1.181, "slab_gap_eV": 2.941, "highest_filled_state_shares": {"Si": 0.0, "O": 0.94, "Hf": 0.06, "Ge": 0.01, "Nb": 0.0}, "lowest_empty_state_shares": {"Si": 0.01, "O": 0.31, "Hf": 0.01, "Ge": 0.01, "Nb": 0.66}, "threshold_shift_V": -0.328, "largest_force_left_eV_per_angstrom": 0.664, "dopants": {"Ge": {"effective_coordination_number": 4.26, "oxygen_bond_angstrom": 1.78, "share_of_its_oxygens_on_Si": 0.36, "share_of_its_oxygens_on_Hf": 0.41}, "Nb": {"effective_coordination_number": 3.99, "oxygen_bond_angstrom": 1.882, "share_of_its_oxygens_on_Si": 0.57, "share_of_its_oxygens_on_Hf": 0.14}}, "Si_O_Si_bridges": 41, "oxygens_on_one_Si": 14, "O_O_bonds": 0}, "structure_from_the_learned_potentials": {"cell_angstrom": [10.5, 10.5, 30.0], "elements": "Si O O O O O O Si O Si O O Si O Si Si O O O O O O O Si O Si Si Si O Si O O Si O Si O O O Si Si O O O O O O Si Si O O O O O O Si Si O O O O O Si Si O O O O Si O Si O Si O Hf Hf O Hf Hf Hf O O Hf Hf O O Hf Hf O Hf O O O O O O O Hf O Hf Hf O O O Hf O O O O O O Hf O O Hf O O O Hf O O O Hf O O O Hf O Hf O O O O O O O Hf Hf O Hf Hf O O O O O O O O O Ge Ge Ge Ge Nb Ge O Nb O O O O O Ge O O O O O O", "tags": "0001010101010001011001101010100111000001011010011110001100101100101111101222212122212212112121222111122122112211111112222221122111212121122121111111111111111111111111111", "positions_angstrom": [[4.192, 7.309, 6.537], [10.113, 2.678, 7.213], [5.676, 0.878, 5.415], [3.248, 4.456, 12.191], [7.445, 2.252, 6.921], [4.312, 6.562, 12.938], [2.158, 2.069, 6.692], [4.972, 9.431, 11.71], [2.629, 6.923, 6.31], [0.555, 1.896, 12.41], [1.363, 6.406, 8.638], [2.294, 6.756, 11.095], [7.486, 5.762, 8.872], [6.693, 7.176, 8.759], [5.198, 10.013, 6.234], [8.714, 1.359, 10.71], [8.448, 8.192, 6.671], [7.768, 5.291, 10.371], [8.529, 7.718, 11.064], [10.499, 6.681, 6.27], [5.989, 3.708, 5.548], [3.822, 2.672, 10.614], [0.258, 8.394, 10.008], [3.377, 1.341, 7.488], [6.099, 8.59, 12.523], [1.363, 6.176, 7.01], [3.185, 2.087, 17.2], [5.959, 2.256, 6.298], [3.421, 9.486, 12.288], [1.162, 3.162, 7.374], [6.44, 9.789, 7.256], [8.864, 5.569, 12.664], [0.994, 6.904, 10.113], [9.608, 2.203, 11.781], [8.837, 1.728, 7.518], [5.156, 6.067, 6.178], [8.263, 9.516, 9.074], [6.666, 4.734, 7.918], [5.213, 7.354, 9.375], [8.236, 5.556, 14.116], [4.788, 8.552, 5.631], [5.452, 2.977, 12.644], [4.699, 6.111, 10.338], [4.737, 2.256, 7.398], [7.241, 1.87, 11.044], [1.644, 3.34, 8.929], [6.424, 5.077, 6.324], [6.371, 1.67, 12.356], [2.014, 4.731, 18.65], [3.244, 1.761, 13.196], [7.35, 1.444, 13.628], [8.926, 6.031, 8.188], [8.643, 1.626, 9.126], [3.774, 10.405, 6.904], [3.891, 2.943, 12.222], [8.896, 6.132, 11.198], [4.245, 7.67, 8.135], [7.83, 5.786, 5.823], [5.032, 8.752, 10.241], [1.404, 4.589, 6.687], [9.443, 5.79, 15.126], [9.225, 8.966, 10.283], [8.938, 6.659, 6.678], [8.978, 0.225, 6.906], [0.715, 3.104, 13.535], [2.813, 1.052, 8.985], [10.39, 5.873, 10.679], [2.426, 2.297, 9.909], [1.467, 1.883, 11.105], [3.631, 5.952, 11.608], [7.047, 6.619, 14.264], [8.029, 9.513, 7.464], [5.704, 9.965, 18.984], [9.502, 1.595, 24.158], [4.254, 9.428, 23.057], [0.755, 7.989, 24.581], [6.003, 1.593, 24.158], [0.763, 3.222, 19.189], [9.502, 6.844, 24.157], [4.268, 9.723, 20.979], [2.504, 8.311, 22.764], [7.752, 9.431, 23.06], [2.503, 6.841, 24.154], [4.253, 4.448, 20.928], [0.75, 5.548, 24.524], [0.753, 4.177, 23.055], [9.675, 5.858, 20.548], [7.748, 5.551, 24.53], [2.637, 5.634, 20.381], [7.763, 1.933, 20.804], [7.754, 2.743, 24.584], [2.822, 6.501, 15.995], [6.003, 3.063, 22.769], [9.07, 7.506, 19.702], [7.754, 7.992, 24.585], [4.252, 7.989, 24.583], [7.751, 4.181, 23.058], [9.517, 2.16, 18.884], [7.669, 8.854, 18.88], [5.914, 0.808, 20.541], [7.722, 9.818, 20.734], [2.503, 3.061, 22.763], [4.251, 2.74, 24.583], [4.301, 8.412, 19.31], [7.748, 0.302, 24.533], [9.491, 0.342, 22.573], [4.001, 8.606, 17.364], [6.256, 7.499, 19.496], [0.755, 2.739, 24.582], [2.498, 0.337, 22.572], [9.835, 5.848, 17.053], [0.993, 6.92, 20.399], [4.081, 7.055, 20.88], [2.558, 0.56, 20.441], [9.554, 9.895, 18.838], [0.37, 7.388, 17.538], [6.48, 1.815, 18.686], [0.753, 9.427, 23.056], [9.502, 8.316, 22.769], [5.998, 0.34, 22.573], [0.75, 0.298, 24.526], [4.253, 4.178, 23.056], [2.5, 5.587, 22.571], [7.277, 9.919, 17.148], [3.966, 6.209, 18.713], [6.003, 6.841, 24.157], [5.997, 5.59, 22.571], [5.726, 5.781, 20.469], [7.79, 4.732, 20.854], [0.563, 9.721, 20.971], [4.253, 0.298, 24.528], [6.309, 4.686, 18.819], [6.004, 8.314, 22.769], [4.177, 1.697, 20.467], [9.49, 5.591, 22.572], [7.838, 3.246, 19.234], [9.507, 0.669, 20.452], [9.502, 3.065, 22.769], [2.503, 1.592, 24.156], [0.522, 8.522, 19.217], [4.252, 5.547, 24.527], [2.223, 1.909, 18.511], [9.606, 4.724, 18.861], [0.77, 4.397, 20.913], [0.841, 1.735, 20.62], [7.556, 4.085, 14.323], [4.255, 0.898, 17.218], [9.234, 10.353, 11.122], [7.824, 3.834, 16.924], [3.474, 8.194, 15.8], [3.66, 5.39, 17.155], [5.999, 0.59, 17.445], [6.762, 5.281, 17.209], [0.632, 2.675, 15.369], [2.641, 0.035, 13.479], [5.002, 8.326, 14.98], [7.707, 2.449, 15.215], [5.416, 0.456, 11.918], [5.304, 5.606, 16.357], [0.925, 0.528, 13.263], [0.461, 4.007, 16.574], [2.129, 1.745, 15.933], [5.633, 7.408, 13.69], [3.668, 3.611, 16.892], [2.383, 9.402, 19.206], [2.537, 9.5, 14.929], [6.284, 1.736, 16.034], [7.943, 6.576, 17.336], [9.485, 1.806, 15.573]]}, "structure_after_r2SCAN": {"cell_angstrom": [10.5, 10.5, 30.0], "elements": "Si O O O O O O Si O Si O O Si O Si Si O O O O O O O Si O Si Si Si O Si O O Si O Si O O O Si Si O O O O O O Si Si O O O O O O Si Si O O O O O Si Si O O O O Si O Si O Si O Hf Hf O Hf Hf Hf O O Hf Hf O O Hf Hf O Hf O O O O O O O Hf O Hf Hf O O O Hf O O O O O O Hf O O Hf O O O Hf O O O Hf O O O Hf O Hf O O O O O O O Hf Hf O Hf Hf O O O O O O O O O Ge Ge Ge Ge Nb Ge O Nb O O O O O Ge O O O O O O", "tags": "0001010101010001011001101010100111000001011010011110001100101100101111101222212122212212112121222111122122112211111112222221122111212121122121111111111111111111111111111", "positions_angstrom": [[4.192, 7.309, 6.537], [10.113, 2.678, 7.213], [5.676, 0.878, 5.415], [3.255, 4.483, 12.089], [7.445, 2.252, 6.921], [4.017, 6.633, 13.034], [2.158, 2.069, 6.692], [5.012, 9.379, 11.8], [2.629, 6.923, 6.31], [0.533, 2.111, 12.414], [1.363, 6.406, 8.638], [2.227, 6.788, 11.072], [7.486, 5.762, 8.872], [6.693, 7.176, 8.759], [5.198, 10.013, 6.234], [8.721, 1.367, 10.71], [8.448, 8.192, 6.671], [7.751, 5.312, 10.375], [8.467, 7.788, 11.053], [10.499, 6.681, 6.27], [5.989, 3.708, 5.548], [3.94, 2.64, 10.556], [0.219, 8.397, 9.966], [3.377, 1.341, 7.488], [6.027, 8.355, 12.607], [1.363, 6.176, 7.01], [2.556, 2.99, 17.33], [5.959, 2.256, 6.298], [3.425, 9.566, 12.264], [1.162, 3.162, 7.374], [6.44, 9.789, 7.256], [8.532, 5.783, 12.736], [0.927, 6.909, 10.106], [9.65, 2.314, 11.621], [8.837, 1.728, 7.518], [5.156, 6.067, 6.178], [8.263, 9.516, 9.074], [6.666, 4.734, 7.918], [5.213, 7.354, 9.375], [8.11, 5.8, 14.262], [4.788, 8.552, 5.631], [5.492, 3.056, 12.609], [4.677, 6.173, 10.393], [4.737, 2.256, 7.398], [7.261, 1.789, 11.183], [1.644, 3.34, 8.929], [6.424, 5.077, 6.324], [6.395, 1.703, 12.518], [1.584, 5.804, 18.701], [3.309, 1.887, 13.18], [7.244, 1.734, 13.944], [8.926, 6.031, 8.188], [8.643, 1.626, 9.126], [3.774, 10.405, 6.904], [3.935, 3.007, 12.152], [8.796, 6.214, 11.249], [4.245, 7.67, 8.135], [7.83, 5.786, 5.823], [5.103, 8.768, 10.279], [1.404, 4.589, 6.687], [9.13, 6.67, 15.136], [9.217, 8.996, 10.283], [8.938, 6.659, 6.678], [8.978, 0.225, 6.906], [0.447, 3.234, 13.614], [2.813, 1.052, 8.985], [10.313, 5.937, 10.782], [2.482, 2.346, 9.914], [1.589, 2.276, 11.216], [3.553, 6.014, 11.614], [6.545, 6.203, 14.424], [8.029, 9.513, 7.464], [5.242, 11.072, 19.053], [8.967, 2.771, 24.257], [3.719, 10.604, 23.156], [0.22, 9.165, 24.68], [5.468, 2.769, 24.257], [0.225, 4.3, 19.292], [8.967, 8.02, 24.256], [3.751, 10.865, 21.034], [1.969, 9.488, 22.863], [7.217, 10.607, 23.159], [1.968, 8.017, 24.253], [3.73, 5.6, 21.046], [0.215, 6.724, 24.622], [0.218, 5.354, 23.154], [9.146, 6.98, 20.623], [7.213, 6.727, 24.629], [2.13, 6.778, 20.5], [7.202, 3.024, 20.902], [7.219, 3.919, 24.683], [2.316, 7.34, 16.243], [5.468, 4.24, 22.868], [8.517, 8.625, 19.769], [7.219, 9.168, 24.684], [3.717, 9.165, 24.682], [7.216, 5.357, 23.157], [8.991, 3.254, 19.045], [7.179, 10.046, 19.015], [5.31, 1.948, 20.644], [7.206, 10.932, 20.843], [1.968, 4.237, 22.862], [3.716, 3.916, 24.682], [3.823, 9.499, 19.355], [7.213, 1.478, 24.632], [8.956, 1.518, 22.672], [3.85, 9.516, 17.358], [5.785, 8.64, 19.599], [0.22, 3.916, 24.681], [1.964, 1.513, 22.671], [9.375, 6.804, 17.093], [0.46, 8.036, 20.445], [3.563, 8.212, 20.964], [1.992, 1.63, 20.525], [9.052, 11.01, 18.949], [-0.21, 8.415, 17.623], [5.798, 3.008, 18.822], [0.218, 10.604, 23.155], [8.967, 9.492, 22.868], [5.463, 1.517, 22.672], [0.215, 1.475, 24.624], [3.718, 5.355, 23.155], [1.965, 6.763, 22.67], [6.904, 11.39, 17.229], [3.504, 7.247, 18.877], [5.468, 8.017, 24.256], [5.462, 6.766, 22.67], [5.219, 6.909, 20.529], [7.276, 5.862, 20.958], [0.09, 10.848, 21.032], [3.718, 1.474, 24.627], [5.835, 5.801, 18.921], [5.469, 9.49, 22.868], [3.579, 2.831, 20.599], [8.956, 6.767, 22.671], [7.289, 4.339, 19.34], [8.994, 1.8, 20.567], [8.968, 4.241, 22.868], [1.968, 2.768, 24.254], [0.014, 9.607, 19.244], [3.718, 6.723, 24.626], [1.609, 2.884, 18.653], [9.114, 5.811, 18.954], [0.256, 5.544, 20.987], [0.306, 2.873, 20.773], [8.298, 4.2, 14.718], [3.643, 1.831, 17.414], [9.254, 10.374, 11.123], [7.287, 4.638, 17.106], [3.323, 8.783, 15.896], [3.042, 6.208, 17.439], [5.392, 1.775, 17.579], [6.236, 6.104, 17.198], [-0.002, 3.373, 15.499], [2.623, 0.238, 13.345], [4.821, 8.532, 14.996], [7.405, 2.717, 15.549], [5.563, 0.35, 12.24], [4.675, 6.375, 16.534], [0.926, 0.635, 13.004], [-0.119, 4.788, 16.674], [1.553, 2.587, 16.083], [5.356, 7.363, 13.856], [3.098, 4.473, 17.038], [1.897, 10.43, 19.223], [2.502, 10.027, 14.926], [5.645, 2.736, 16.023], [7.443, 7.39, 17.218], [9.178, 2.176, 16.109]]}, "run_times": ["melt and quench of 2 cells with the learned potential PET-MAD, 64 runs (169 atoms): 3,325 to 6,371 s each on 4 vCPUs (AMD EPYC, Intel Xeon).", "r²SCAN relaxation, 128 runs (169 atoms): 109 to 1,990 s each on 16 vCPUs (AMD EPYC, Intel Xeon).", "HSE06 single point, 4 runs (169 atoms): 419 to 728 s each on 16 vCPUs (AMD EPYC, Intel Xeon)."]}